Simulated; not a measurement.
{"formula": "Yb4Mg4Fe3H22", "space_group": "P-43m", "property": "optical response and colour of a metal", "method": {"name": "r²SCAN", "program": "dft", "known_error": "In our tests on 21 metals, its reflectance near 633 nm missed the measured one by 4 percentage points in the median, but by 19 to 28 in copper, TiN and AuAl₂, and in an earlier test by 38 in VN."}, "notes": ["The spectrum is that of independent particles, without local fields or spin–orbit coupling. The free electrons' damping isn't calculated, but taken as 0.1 eV. The transitions between bands are smeared by 0.1 eV, and their lifetimes, which would smooth peaks and dips, are left out.", "A reflectance is a flat surface's at normal incidence, and the colour is that of its mirror reflection in daylight. They and ε are means over polarisations. The film is free-standing and has that mean ε, and the sunlight is AM1.5G. The sphere is far smaller than the wavelength, and a value for a range is a mean over photon energy.", "Correlation, which makes the electrons of a narrow f band heavier, is left out, so the real plasma energies are probably lower. r²SCAN misplaces the f levels of Yb, so the transitions from or to them are unreliable.", "The remaining notes are on the crystal's structure and ground state.", "r²SCAN binds trivalent Yb too weakly, by about 0.6 eV for each Yb atom beyond its usual error, and divalent YbCl₂ by 0.4, in our tests against measurement."], "caution": "Some of these results are doubtful; see the notes after them.", "structure": {"cell": {"a": 6.573}, "sites": [["Yb", "4e", 0.2078, 0.2078, 0.2078], ["Mg", "4e", 0.712, 0.712, 0.712], ["Fe", "3c", 0, 0.5, 0.5], ["H", "4e", 0.8745, 0.8745, 0.8745], ["H", "6g", 0.2382, 0.5, 0.5], ["H", "12h", 0.2597, 0.5, 0]], "relaxed_in": "r²SCAN", "starting_structure": "a calculated one from the Materials Project"}, "values": {"unscreened_plasma_energy_of_free_electrons_eV": null, "lowest_plasmon_eV": null, "interband_onset_eV": null, "reflectance_percent": {"450 nm": 17, "550 nm": 15, "633 nm": 17, "650 nm": 17}, "permittivity_at_633_nm": {"ε1": 5.0, "ε2": 2.0}, "interband_ε2": {"0.5 eV": 10, "0.75 eV": 6.5, "1 eV": 3.6, "1.25 eV": 1.8, "1.5 eV": 1.1, "2 eV": 1.9, "3 eV": 1.6, "5 eV": 2.7}, "colour_CIELAB": {"L*": 47, "a*": 2, "b*": -2, "C*": 3}, "sunlight_absorbed_by_an_opaque_piece_percent": 83, "daylight_through_a_10_nm_film_percent": 81, "absorption_of_a_small_sphere_in_water_um2_per_um3": {"400 to 700 nm": 5.5, "700 to 1350 nm": 4.4}, "mean_interband_ε2_from_800_to_2500_nm": 4.2}, "ground_state": {"method": "r²SCAN", "program": "dft", "energy_above_hull_meV_per_atom": 0, "magnetic_order": "none"}, "notes_on_the_results": {"notes": ["In this method it is a semimetal, whose few free carriers depend on how the Fermi level is smeared. Their plasma energy comes out under 0.1 eV, which is too rough to count as a value, and the plasmon gets none either.", "Up to 8 eV, the mean ε₂ of the transitions between bands has local peaks of 2.0 at 2.0 eV and 7.9 at 6.0 eV. It is already over 1 at 0.3 eV, the lowest energy that is looked at, so no onset is given.", "Between 0.5 and 5 eV, a small sphere of it in water absorbs with its most prominent peak at 0.95 eV, where its cross-section for each volume is 7.4 μm² per μm³ and ε is 2.8 + 4.1i. By 5 eV that cross-section has risen further, to 12. The sphere's plasmon needs ε₁ near −3.5 and a small ε₂.", "The remaining notes are on the crystal's structure and ground state.", "r²SCAN puts ytterbium's filled 4f states too high, which often closes a gap. In that functional the crystal's electrons nearly fill whole bands, so the real one may well be a semiconductor.", "Spin–orbit coupling takes the ground state's density of states at the Fermi level from 0.16 to 2.80 per eV per atom. So large a change may come from a sharp peak, and is then unreliable."]}, "run_times": {"this_property": ["r²SCAN single point with independent-particle optics (33 atoms, 256 k-points, 136 empty bands): 15 min on 4 vCPUs (AMD EPYC)."]}}